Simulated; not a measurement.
{"formula": "In2Te3", "space_group": "Cm", "property": "orbital make-up of the electronic states", "method": {"name": "r²SCAN+rVV10, with Löwdin's projections of the states", "program": "our DFT code", "known_error": "In our tests on 61 crystals, our DFT code and VASP agreed within 0.05 eV on a centre and 1 point on a share nine times in ten, but another choice of orbitals often changes a share by 10 to 60% of itself, and typically moves a centre by 0.1 eV, or by 0.3 for an early metal's d and 0.7 for a metal's p."}, "notes": ["Our DFT code projects the states on free atoms' orbitals, made orthogonal by Löwdin's method, and our own script averages over energy, so counts and shares are approximate.", "A shell's centre is the mean energy of the middle 80% of its filled states, over all its element's atoms, and its marks are the means around their 10% and 90% points. Its count includes its share of the bonds, so a formally empty shell has one too.", "Energies are from the valence-band top, and states are counted down to −17 eV. A shell may have gaps between its marks, so its centre is a mean and needn't be a level. Weight in a distant band can pull a mark far out, and the centre too.", "The shares of the highest filled and the lowest empty state are means over any states that are degenerate with them. Those within 0.3 eV can differ, since a flatter band nearby can outweigh that state.", "The rest of the states lies in shells that aren't named, such as most elements' outer s, or in no orbital, as between the atoms.", "These states are calculated without spin–orbit coupling, which would split In 5p and Te 5p.", "The remaining notes are on the crystal's structure and ground state.", "With spin–orbit coupling a gap in r²SCAN+rVV10 is usually too narrow, so it needn't be nearer the real one than the gap without."], "caution": "The crystal's structure or ground state is in some doubt; see the notes after the results.", "values": {"filled_shells": {"In 5s": {"electrons_per_atom": 1.1, "centre_eV": -5.79, "lower_mark_eV": -10.7, "upper_mark_eV": -3.1}, "In 5p": {"electrons_per_atom": 1.7, "centre_eV": null, "lower_mark_eV": null, "upper_mark_eV": -1.4}, "Te 5s": {"electrons_per_atom": 1.7, "centre_eV": -10.79, "lower_mark_eV": -11.8, "upper_mark_eV": -6.8}, "Te 5p": {"electrons_per_atom": 4.3, "centre_eV": -2.24, "lower_mark_eV": -5.1, "upper_mark_eV": -0.6}}, "shares_within_0.3_eV_of_the_valence_band_top_percent": {"Te 5p": 94, "In 5p": 3, "Te 5s": 1, "In 5s": 1, "the rest": 2}, "shares_within_0.3_eV_of_the_conduction_band_bottom_percent": {"Te 5p": 43, "In 5s": 35, "In 5p": 15, "Te 5s": 4, "the rest": 4}, "shares_of_the_highest_filled_state_percent": {"Te 5p": 94, "In 5p": 2, "Te 5s": 1, "In 5s": 1, "the rest": 2}, "shares_of_the_lowest_empty_state_percent": {"Te 5p": 40, "In 5s": 37, "In 5p": 16, "Te 5s": 4, "the rest": 4}}, "structure": {"cell": {"a": 7.548, "b": 4.26, "c": 10.319, "beta": 87.28}, "sites": [["In", "2a", 0, 0, 0], ["In", "2a", 0.2747, 0, 0.5891], ["Te", "2a", -0.0414, 0, 0.4523], ["Te", "2a", 0.4959, 0, 0.8009], ["Te", "2a", 0.6729, 0, 0.1419]], "relaxed_in": "r²SCAN+rVV10", "starting_structure": "a calculated one from the Alexandria database"}, "ground_state": {"method": "r²SCAN+rVV10", "program": "our DFT code", "energy_above_hull_meV_per_atom": 39, "magnetic_order": "none"}, "notes_on_the_results": {"notes": ["Part of In 5p lies far down, among the s bands, which pull its lower mark down to −11.2 eV, and can pull its centre too, which comes out at −4.54 eV, so neither is given as a value.", "The remaining notes are on the crystal's structure and ground state.", "The crystal's relaxation moved far from the starting structure.", "The crystal lies 39 meV per atom above another structure of this formula, one from our own calculations in space group Cc.", "In r²SCAN+rVV10, a gap as narrow as this crystal's is often half the real one, or less."]}, "run_times": {"this_property": ["Our DFT code, r²SCAN+rVV10 single point with density of states (5 atoms, 192 k-points, 1,350-point k-mesh for the density of states): 25 s on 16 vCPUs (AMD EPYC)."]}}